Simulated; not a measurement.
{"material": "amorphous TiO₂", "defect": "C in place of Ti", "method": "These results are calculated by density functional theory, in the hybrid HSE06 unless a key names another functional. The film is modelled by 6 periodic cells, with no surface, which were chosen from 8 for a low energy and a wide gap. First the learned potential PET-MAD-S 1.6 quenched them from the melt at about 50 K/ps, with springs to keep hot anions from pairing. r²SCAN then aged each by keeping whichever of over 100 local disturbances lowered it, and r²SCAN+rVV10 relaxed it to zero stress. Plain r²SCAN then relaxed its atoms once more. Each site is a random Ti atom of a cell. The film only relaxes about the defect, and isn't melted or annealed with it, so an impurity that was there during growth may be bonded otherwise. Our plane-wave PAW DFT code relaxed each charge at fixed volume and spin, first in r²SCAN (500 eV) from distorted starts and from the neighbouring charges' structures, and then in HSE06 (450 eV) from the best of those, at Γ. Spin–orbit coupling and zero-point motion are left out. Charged cells have Kumagai and Oba's correction, and vertical levels that of Gake et al., both in our own code, with the film's dielectric constants from perturbation theory in r²SCAN, at Γ in one to three of its cells.", "known_error": "In our tests, mostly on vacancies, H and main-group guests in oxides and nitrides, a site's thermodynamic level in HSE06 moved by 0.05 eV in VASP at the same structures (root mean square), by 0.2 in a cell four times as large, and by 0.2 with 60% more starts, which moved a mean of six sites by 0.1. Most hardly moved, and a few by 1 eV or more. Those starts moved HSE06's vertical levels by 0.4 eV, and formation energies in both HSE06 and r²SCAN by 0.2, apart from two sites in Si₃N₄. Where we compared them, HSE06's gaps of such cells lay from about 1.5 eV under measured ones (SiO₂ and AlN) to about 1 over (Nb₂O₅), so whether a level near an edge is in a real film's gap isn't settled.", "check_against_measurements": "In HSE06, eleven vertical levels in amorphous oxides were 0.9 eV from measured absorption, photoemission and detrapping energies (root mean square), which misses our bar of 0.6, though an absorption also has the attraction that these leave out. The error in a change was 1.2 eV, against 2.1 for predicting none. HSE06's thermodynamic levels in two silicate glasses failed against redox potentials in melts: under 80% of pairs were in order, and changes were worse than predicting none. A melt compensates each charge and these cells don't, and the errors follow the defect's charge, by about 1 eV for each unit.", "definitions": "A level is the Fermi level at which two relaxed charges are equal in energy, whatever barrier lies between them. A vertical level keeps the atoms of its first charge, and has no attraction between electron and hole. Each method's edges are its own highest filled and lowest empty levels of the same cell with nothing added. They can be tail states, and they and the film's own traps can lie on the miscoordinated atoms that a fast quench leaves. U is the level at which a charge gains an electron less that at which it loses one. It is given only at sites where every carrier is on or beside the defect, and the spin on the C changes in both steps with no bond between anions made or broken, so its mean needn't be the difference of the mean levels. A carrier counts as spread if under about half of it lies in a sphere of 15 atoms' volume. So small a cell can't hold a shallow, hydrogen-like state. A state with no unpaired electron is spin-restricted. Each method has its own state of each charge, which is the lowest that it found, except that one with a spread carrier has to be 0.7 eV lower to count, and one with a carrier trapped elsewhere 0.5 eV. Charges that weren't tried can be lower, as the film itself can trap further carriers. A bond is any contact within 0.45 Å of the covalent radii's sum that no third atom bridges at over 80°. Formation energies have the Fermi level at the method's own valence edge, and exchange atoms with graphite and ω-Ti. They leave out what the glass itself gained, where undoing the defect shows a gain. If the C held all the change, its formal valence would be the charge plus 4. An atom's spin or share is that in its Voronoi cell.", "charges_tried": ["+1", "0", "−1", "−2"], "site": "2 of 6", "place_angstrom": [1.0, 2.9, 0.78], "bonds_of_the_Ti_that_was_there_in_r2scan": "O at 1.77, O at 1.86, O at 1.90, O at 1.93, O at 2.01 Å", "the_host_cells_atoms_by_number_of_bonds_in_r2scan": {"O": {"2": 16, "3": 46, "4": 10}, "Ti": {"5": 8, "6": 26, "7": 2}}, "structure_before_relaxing_made_from_the_r2scan_host": {"lattice_angstrom": [[10.793, -0.065, -0.27], [-0.067, 10.968, -0.284], [-0.276, -0.288, 10.715]], "positions_angstrom": {"O1": [7.68, 6.9, 1.8], "O2": [7.91, 8.21, 5.47], "O3": [10.62, 1.47, -0.19], "O4": [2.48, 8.18, 9.56], "O5": [7.06, 0.1, 5.81], "O6": [9.34, 9.24, 10.44], "O7": [0.48, 2.34, 2.52], "O8": [8.64, 2.74, 4.87], "O9": [9.69, 10.28, 5.7], "O10": [10.11, 0.92, 4.14], "O11": [2.57, 9.88, 7.36], "O12": [8.84, 8.46, 7.78], "O13": [8.07, 4.98, 10.7], "O14": [4.33, 8.24, 6.93], "O15": [4.32, 9.82, 9.29], "O16": [4.97, 2.05, 4.67], "O17": [9.86, 8.01, 3.84], "O18": [8.25, 10.81, 8.24], "O19": [2.88, 0.3, 4.16], "O20": [3.62, 3.24, 7.32], "O21": [2.43, 6.11, 8.13], "O22": [8.29, 9.58, 2.93], "O23": [10.29, 6.23, 5.7], "O24": [3.7, 8.66, 4.06], "O25": [3.19, 6.56, 1.28], "O26": [7.42, 1.4, 3.32], "O27": [0.3, 3.58, 5.52], "O28": [8.16, 3.48, 1.76], "O29": [2.38, 2.29, 10.95], "O30": [8.43, 4.74, 6.47], "O31": [6.6, 2.62, 6.76], "O32": [1.12, 6.57, 0.01], "O33": [5.7, 4.17, 8.3], "O34": [7.05, 7.51, 9.61], "O35": [1.03, 5.68, 3.93], "O36": [1.36, 1.11, 6.26], "O37": [6.39, 9.19, 7.71], "O38": [5.96, 7.65, 3.84], "O39": [5.81, 10.2, 2.46], "O40": [5.01, 2.38, 9.98], "O41": [9.69, 2.17, 7.36], "O42": [9.18, 0.67, 1.75], "O43": [7.97, 2.4, 9.58], "O44": [7.0, 10.34, -0.1], "O45": [4.77, 6.48, 9.31], "O46": [5.75, 0.61, 8.55], "O47": [2.72, 3.16, 4.46], "O48": [0.59, 8.34, 7.14], "O49": [8.39, 5.83, 3.86], "O50": [1.73, 4.38, 1.92], "O51": [5.93, 4.85, 0.42], "O52": [4.22, 0.58, 0.74], "O53": [0.42, 10.17, 2.49], "O54": [2.4, 7.18, 5.72], "O55": [1.58, -0.3, 0.36], "O56": [0.13, 0.1, 8.54], "O57": [4.55, 3.57, 2.22], "O58": [5.46, 7.79, 1.02], "O59": [10.3, 5.99, 1.4], "O60": [1.02, 9.45, 4.84], "O61": [9.71, 6.04, 8.53], "O62": [3.93, 5.65, 4.1], "O63": [3.25, 9.34, 1.69], "O64": [4.84, 5.87, 6.65], "O65": [3.21, 4.57, 9.9], "O66": [4.19, 0.79, 6.79], "O67": [9.92, 4.03, 3.16], "O68": [1.45, 7.81, 3.03], "O69": [10.62, 3.69, 10.07], "O70": [6.11, 4.32, 4.86], "O71": [7.11, 6.44, 7.26], "O72": [6.73, 1.64, 0.95], "Ti73": [6.8, 1.71, 5.08], "Ti74": [9.37, 1.26, 8.88], "Ti75": [3.12, 1.49, 5.43], "Ti76": [2.88, 6.72, -0.52], "Ti77": [0.69, 7.38, 4.84], "Ti78": [9.46, 4.66, 4.98], "Ti79": [4.55, 10.14, 7.52], "Ti80": [5.34, 11.38, 10.14], "Ti81": [0.75, 10.3, 6.89], "Ti82": [3.88, 4.9, 8.06], "Ti83": [4.17, 7.09, 5.09], "Ti84": [10.0, 9.93, 3.7], "Ti85": [7.85, 7.73, 3.62], "Ti86": [5.73, 7.37, 8.01], "Ti87": [4.15, 3.65, 0.41], "Ti88": [9.19, 2.19, 3.0], "Ti89": [4.51, 3.84, 3.96], "Ti90": [1.5, 6.31, 1.97], "Ti91": [8.02, 9.75, 6.44], "Ti92": [6.54, 4.63, 6.6], "Ti93": [3.15, 10.07, -0.01], "Ti94": [9.02, 6.75, 7.08], "Ti95": [10.62, 10.78, 0.53], "Ti96": [1.13, 3.84, 3.64], "Ti97": [7.22, 3.37, 0.14], "Ti98": [9.9, 5.3, 10.18], "Ti99": [4.94, 8.68, 2.54], "Ti100": [7.38, 0.04, 2.01], "Ti101": [5.18, 2.3, 7.91], "Ti102": [2.29, 7.95, 7.55], "Ti103": [6.54, 6.63, 0.21], "Ti104": [10.45, 1.89, 5.76], "Ti105": [2.18, 9.62, 3.31], "Ti106": [7.88, 9.18, 9.34], "Ti107": [8.73, 5.3, 2.02], "C108": [1.0, 2.9, 0.78]}}, "gap_in_hse06_ev": 4.27, "gap_in_r2scan_ev": 3.01, "levels": [{"charges": "+1/0", "above_valence_edge_in_hse06_ev": 1.34, "below_conduction_edge_in_hse06_ev": 2.93, "above_valence_edge_in_r2scan_ev": 0.62, "notes_on_hse06": ["Here a carrier lies mainly on the film's atoms beyond the defect's first neighbours at charge +1, in a trap that the film has anyway or that the defect made."]}, {"charges": "0/−1", "above_valence_edge_in_hse06_ev": 3.63, "below_conduction_edge_in_hse06_ev": 0.64, "above_valence_edge_in_r2scan_ev": 2.91, "notes_on_hse06": ["Here a carrier lies mainly on the film's atoms beyond the defect's first neighbours at charge −1, in a trap that the film has anyway or that the defect made."]}, {"charges": "−1/−2", "above_valence_edge_in_hse06_ev": 3.75, "below_conduction_edge_in_hse06_ev": 0.52, "above_valence_edge_in_r2scan_ev": 2.93, "notes_on_hse06": ["Here a carrier lies mainly on the film's atoms beyond the defect's first neighbours at charge −1 and −2, in a trap that the film has anyway or that the defect made."]}], "states_in_hse06": [{"charge": "+1", "unpaired_electrons": 1, "carriers": "some trapped elsewhere in the film", "lowest_of_the_charges_tried_at_fermi_levels": "below 1.34 eV", "formation_energy_in_r2scan_ev": 5.41, "correction_included_in_hse06_ev": -0.15, "bonds_of_the_added_C": "O at 1.25, O at 1.25, O at 1.33 Å", "atoms_with_most_spin": [{"atom": "O56", "spin": 0.7, "from_the_added_atom_angstrom": 4.9, "bonds": "Ti at 1.94, Ti at 1.94 Å"}, {"atom": "O36", "spin": 0.31, "from_the_added_atom_angstrom": 4.8, "bonds": "Ti at 1.98, Ti at 1.98, Ti at 2.02 Å"}], "other_minima": [{"uncorrected_energy_over_this_in_hse06_ev": 0.37, "unpaired_electrons": 1}, {"uncorrected_energy_over_this_in_hse06_ev": 1.09, "unpaired_electrons": 1, "carriers": "on or beside the defect"}], "unpaired_electrons_tried_in_either_method": [1], "starts": {"HSE06": 3, "r²SCAN": 18}, "largest_force_ev_per_angstrom": 0.034, "relaxed_positions_of_atoms_that_moved_over_0.15_angstrom": {"O1": [7.87, 6.92, 1.85], "O2": [8.12, 8.21, 5.53], "O3": [10.39, 1.29, -0.62], "O4": [2.37, 8.02, 9.49], "O5": [7.26, 0.25, 5.88], "O6": [9.43, 9.42, 10.56], "O7": [0.98, 1.92, 1.89], "O8": [8.42, 2.91, 4.85], "O9": [9.9, 10.37, 5.71], "O10": [10.16, 1.07, 4.17], "O11": [2.53, 9.85, 7.51], "O15": [4.49, 9.59, 9.3], "O17": [10.04, 8.04, 3.81], "O19": [2.98, 0.19, 3.65], "O20": [3.83, 3.06, 7.46], "O21": [2.3, 6.04, 8.02], "O23": [10.19, 6.23, 5.86], "O24": [3.67, 8.55, 3.88], "O25": [3.22, 5.86, 1.06], "O27": [0.22, 3.54, 5.77], "O28": [8.03, 3.53, 1.92], "O29": [2.23, 2.62, 11.29], "O30": [8.26, 4.9, 6.49], "O31": [6.52, 2.79, 6.78], "O32": [1.09, 6.24, -0.11], "O33": [5.68, 4.45, 8.34], "O34": [6.99, 7.69, 9.74], "O35": [1.03, 5.73, 4.07], "O36": [1.61, 0.92, 5.87], "O37": [6.32, 9.35, 7.41], "O38": [6.1, 7.74, 3.84], "O39": [5.9, 10.16, 2.33], "O40": [4.94, 2.56, 10.21], "O41": [9.33, 2.01, 7.17], "O42": [9.2, 0.85, 1.79], "O43": [7.4, 2.48, 9.5], "O44": [7.07, 10.5, -0.15], "O45": [4.57, 6.56, 9.15], "O46": [5.29, 0.72, 8.51], "O48": [0.66, 8.34, 6.93], "O50": [1.62, 3.99, 2.27], "O51": [5.86, 4.99, 0.53], "O52": [4.09, 0.57, 0.55], "O55": [1.61, -0.38, 0.17], "O56": [0.74, 0.92, 7.73], "O58": [5.46, 7.6, 1.12], "O59": [10.39, 5.62, 1.33], "O60": [1.19, 9.41, 4.72], "O61": [9.39, 6.16, 8.62], "O62": [3.87, 5.71, 3.89], "O63": [3.38, 9.24, 1.49], "O64": [4.59, 5.61, 6.36], "O65": [3.16, 4.44, 9.63], "O66": [4.24, 0.07, 6.14], "O67": [10.06, 3.84, 3.24], "O68": [1.53, 7.69, 2.45], "O69": [9.93, 3.52, 9.45], "O71": [6.81, 6.61, 7.26], "O72": [6.61, 1.64, 1.04], "Ti74": [9.08, 1.88, 8.95], "Ti75": [3.37, 1.2, 5.02], "Ti76": [2.78, 6.51, -0.74], "Ti77": [0.55, 7.38, 5.16], "Ti78": [9.34, 4.57, 5.07], "Ti79": [4.55, 10.12, 7.36], "Ti81": [1.0, 10.22, 6.5], "Ti82": [3.85, 4.88, 7.91], "Ti85": [7.96, 7.82, 3.77], "Ti86": [5.71, 7.64, 8.3], "Ti87": [4.11, 4.16, 0.57], "Ti88": [9.04, 2.18, 3.09], "Ti90": [1.47, 6.09, 1.86], "Ti91": [8.05, 9.93, 6.6], "Ti92": [6.4, 4.75, 6.54], "Ti93": [3.21, 9.94, -0.2], "Ti94": [8.76, 6.83, 7.1], "Ti95": [10.85, 11.14, 0.38], "Ti96": [1.14, 3.98, 4.18], "Ti97": [6.97, 3.41, 0.35], "Ti98": [9.77, 5.13, 10.03], "Ti101": [5.37, 2.58, 8.24], "Ti103": [6.77, 6.7, 0.37], "Ti104": [10.58, 1.63, 5.96], "Ti105": [2.18, 9.5, 2.99], "Ti106": [8.11, 9.39, 9.46], "C108": [1.71, 2.88, 1.53]}}, {"charge": "0", "unpaired_electrons": 0, "lowest_of_the_charges_tried_at_fermi_levels": "above 1.34 eV and below 3.63 eV", "formation_energy_in_r2scan_ev": 6.02, "bonds_of_the_added_C": "O at 1.25, O at 1.25, O at 1.33 Å", "unpaired_electrons_tried_in_either_method": [0], "starts": {"HSE06": 1, "r²SCAN": 16}, "largest_force_ev_per_angstrom": 0.015, "relaxed_positions_of_atoms_that_moved_over_0.15_angstrom": {"O1": [7.9, 6.9, 1.84], "O2": [8.09, 8.2, 5.53], "O3": [10.33, 1.32, -0.5], "O4": [2.38, 8.02, 9.53], "O5": [7.23, 0.24, 5.89], "O6": [9.47, 9.41, 10.54], "O7": [1.02, 1.91, 1.93], "O8": [8.34, 2.96, 4.81], "O9": [9.84, 10.34, 5.61], "O10": [10.16, 1.11, 4.22], "O11": [2.58, 9.88, 7.61], "O15": [4.55, 9.56, 9.34], "O17": [10.03, 8.02, 3.8], "O19": [2.99, 0.17, 3.65], "O20": [3.83, 3.07, 7.5], "O21": [2.31, 6.05, 8.05], "O23": [10.18, 6.26, 5.88], "O24": [3.68, 8.52, 3.9], "O25": [3.24, 5.86, 1.09], "O27": [0.21, 3.54, 5.79], "O28": [8.05, 3.51, 1.92], "O29": [2.26, 2.62, 11.32], "O30": [8.25, 4.91, 6.5], "O31": [6.51, 2.8, 6.78], "O32": [1.11, 6.21, -0.1], "O33": [5.69, 4.45, 8.36], "O34": [7.02, 7.68, 9.75], "O35": [1.02, 5.74, 4.09], "O36": [1.63, 0.93, 5.9], "O37": [6.34, 9.35, 7.43], "O38": [6.1, 7.72, 3.82], "O39": [5.9, 10.14, 2.33], "O40": [4.97, 2.56, 10.22], "O41": [9.29, 2.11, 7.11], "O42": [9.21, 0.81, 1.85], "O43": [7.46, 2.45, 9.48], "O44": [7.12, 10.48, -0.14], "O45": [4.59, 6.55, 9.17], "O46": [5.3, 0.72, 8.52], "O47": [2.76, 3.13, 4.61], "O48": [0.69, 8.37, 6.97], "O49": [8.54, 5.78, 3.88], "O50": [1.64, 3.98, 2.3], "O51": [5.89, 4.97, 0.55], "O52": [4.13, 0.56, 0.55], "O55": [1.63, -0.35, 0.17], "O56": [0.39, 0.64, 7.91], "O58": [5.49, 7.59, 1.12], "O59": [10.41, 5.59, 1.33], "O60": [1.17, 9.38, 4.72], "O61": [9.4, 6.15, 8.63], "O62": [3.84, 5.69, 3.92], "O63": [3.38, 9.22, 1.49], "O64": [4.58, 5.62, 6.39], "O65": [3.17, 4.44, 9.66], "O66": [4.25, 0.04, 6.15], "O67": [10.07, 3.82, 3.26], "O68": [1.53, 7.68, 2.44], "O69": [9.98, 3.5, 9.4], "O71": [6.81, 6.62, 7.27], "Ti74": [9.12, 1.83, 8.9], "Ti75": [3.31, 1.18, 5.04], "Ti76": [2.8, 6.51, -0.7], "Ti77": [0.55, 7.42, 5.2], "Ti78": [9.34, 4.55, 5.09], "Ti79": [4.57, 10.11, 7.36], "Ti81": [1.03, 10.33, 6.68], "Ti85": [7.96, 7.8, 3.76], "Ti86": [5.72, 7.66, 8.33], "Ti87": [4.15, 4.15, 0.59], "Ti88": [9.04, 2.17, 3.12], "Ti90": [1.48, 6.08, 1.89], "Ti91": [8.08, 9.92, 6.56], "Ti92": [6.4, 4.76, 6.55], "Ti93": [3.23, 9.94, -0.18], "Ti94": [8.76, 6.82, 7.11], "Ti95": [10.87, 11.14, 0.41], "Ti96": [1.13, 3.98, 4.22], "Ti97": [7.02, 3.39, 0.33], "Ti98": [9.8, 5.09, 10.03], "Ti101": [5.37, 2.58, 8.24], "Ti103": [6.8, 6.69, 0.37], "Ti104": [10.59, 1.57, 6.03], "Ti105": [2.15, 9.49, 3.03], "Ti106": [8.15, 9.4, 9.44], "C108": [1.73, 2.87, 1.57]}}, {"charge": "−1", "unpaired_electrons": 1, "carriers": "some trapped elsewhere in the film", "lowest_of_the_charges_tried_at_fermi_levels": "above 3.63 eV and below 3.75 eV", "formation_energy_in_r2scan_ev": 8.93, "correction_included_in_hse06_ev": 0.23, "bonds_of_the_added_C": "O at 1.25, O at 1.25, O at 1.32 Å", "atoms_with_most_spin": [{"atom": "Ti78", "spin": 0.49, "from_the_added_atom_angstrom": 5.1, "bonds": "O at 1.90, O at 1.94, O at 1.98, O at 2.04, O at 2.04, O at 2.09 Å"}, {"atom": "Ti96", "spin": 0.34, "from_the_added_atom_angstrom": 3.0, "bonds": "O at 1.82, O at 1.92, O at 1.93, O at 1.97, O at 2.00 Å"}], "other_minima": [{"uncorrected_energy_over_this_in_hse06_ev": 0.06, "unpaired_electrons": 1}, {"uncorrected_energy_over_this_in_hse06_ev": 0.56, "unpaired_electrons": 1, "carriers": "on or beside the defect"}], "unpaired_electrons_tried_in_either_method": [1], "starts": {"HSE06": 3, "r²SCAN": 23}, "largest_force_ev_per_angstrom": 0.023, "relaxed_positions_of_atoms_that_moved_over_0.15_angstrom": {"O1": [7.86, 6.92, 1.81], "O2": [8.07, 8.19, 5.52], "O3": [10.31, 1.33, -0.49], "O4": [2.37, 8.01, 9.55], "O5": [7.22, 0.21, 5.89], "O6": [9.45, 9.41, 10.55], "O7": [1.0, 1.91, 1.94], "O8": [8.33, 2.9, 4.81], "O10": [10.14, 1.08, 4.23], "O11": [2.57, 9.88, 7.63], "O13": [7.97, 4.89, 10.78], "O15": [4.52, 9.58, 9.36], "O17": [10.0, 8.02, 3.79], "O19": [2.97, 0.18, 3.66], "O20": [3.84, 3.09, 7.53], "O23": [10.2, 6.27, 5.87], "O24": [3.65, 8.5, 3.89], "O25": [3.21, 5.85, 1.11], "O26": [7.34, 1.28, 3.4], "O27": [0.22, 3.45, 5.87], "O28": [8.04, 3.52, 1.93], "O29": [2.22, 2.64, 11.34], "O30": [8.26, 4.92, 6.53], "O31": [6.5, 2.77, 6.79], "O32": [1.08, 6.17, -0.12], "O33": [5.73, 4.44, 8.38], "O34": [7.0, 7.68, 9.74], "O35": [1.04, 5.85, 3.98], "O36": [1.61, 0.9, 5.91], "O37": [6.32, 9.34, 7.46], "O39": [5.89, 10.13, 2.34], "O40": [4.95, 2.55, 10.24], "O41": [9.25, 2.06, 7.12], "O42": [9.2, 0.8, 1.86], "O43": [7.42, 2.44, 9.49], "O44": [7.1, 10.47, -0.13], "O45": [4.61, 6.54, 9.18], "O46": [5.29, 0.72, 8.54], "O47": [2.76, 3.12, 4.65], "O48": [0.69, 8.36, 6.99], "O50": [1.62, 3.98, 2.34], "O51": [5.87, 4.96, 0.59], "O52": [4.1, 0.58, 0.57], "O55": [1.61, -0.35, 0.18], "O56": [0.37, 0.61, 7.93], "O58": [5.45, 7.59, 1.11], "O59": [10.37, 5.59, 1.33], "O60": [1.16, 9.35, 4.71], "O61": [9.4, 6.16, 8.64], "O62": [3.84, 5.68, 3.94], "O63": [3.38, 9.25, 1.5], "O64": [4.59, 5.63, 6.41], "O65": [3.18, 4.45, 9.68], "O66": [4.23, 0.06, 6.18], "O67": [10.07, 3.81, 3.27], "O68": [1.5, 7.75, 2.32], "O69": [9.94, 3.49, 9.4], "O71": [6.81, 6.62, 7.26], "Ti74": [9.08, 1.82, 8.91], "Ti75": [3.28, 1.2, 5.06], "Ti76": [2.77, 6.49, -0.68], "Ti77": [0.55, 7.42, 5.17], "Ti78": [9.39, 4.51, 5.07], "Ti81": [1.01, 10.32, 6.69], "Ti85": [7.95, 7.76, 3.76], "Ti86": [5.73, 7.65, 8.3], "Ti87": [4.11, 4.15, 0.63], "Ti88": [9.01, 2.16, 3.15], "Ti90": [1.45, 6.1, 1.93], "Ti91": [8.1, 9.9, 6.56], "Ti92": [6.43, 4.74, 6.55], "Ti93": [3.21, 9.94, -0.17], "Ti94": [8.77, 6.79, 7.1], "Ti95": [10.85, 11.15, 0.42], "Ti96": [1.06, 4.05, 4.26], "Ti97": [6.99, 3.38, 0.34], "Ti98": [9.77, 5.08, 10.03], "Ti101": [5.38, 2.58, 8.27], "Ti103": [6.74, 6.68, 0.34], "Ti104": [10.59, 1.57, 6.04], "Ti105": [2.14, 9.51, 3.04], "Ti106": [8.13, 9.39, 9.44], "C108": [1.71, 2.88, 1.6]}}, {"charge": "−2", "unpaired_electrons": 2, "carriers": "some trapped elsewhere in the film", "lowest_of_the_charges_tried_at_fermi_levels": "above 3.75 eV", "formation_energy_in_r2scan_ev": 11.86, "correction_included_in_hse06_ev": 0.46, "bonds_of_the_added_C": "O at 1.25, O at 1.25, O at 1.32 Å", "atoms_with_most_spin": [{"atom": "Ti76", "spin": 0.7, "from_the_added_atom_angstrom": 4.5, "bonds": "O at 1.91, O at 1.97, O at 1.97, O at 2.04, O at 2.08, O at 2.17 Å"}, {"atom": "Ti78", "spin": 0.65, "from_the_added_atom_angstrom": 5.2, "bonds": "O at 1.91, O at 1.96, O at 1.98, O at 2.07, O at 2.09, O at 2.11 Å"}, {"atom": "Ti96", "spin": 0.18, "from_the_added_atom_angstrom": 3.0, "bonds": "O at 1.78, O at 1.91, O at 1.92, O at 1.95, O at 2.00 Å"}], "other_minima": [{"uncorrected_energy_over_this_in_hse06_ev": 0.51, "unpaired_electrons": 0}], "unpaired_electrons_tried_in_either_method": [0, 2], "starts": {"HSE06": 2, "r²SCAN": 43}, "largest_force_ev_per_angstrom": 0.037, "relaxed_positions_of_atoms_that_moved_over_0.15_angstrom": {"O1": [7.86, 6.93, 1.81], "O2": [8.06, 8.21, 5.52], "O3": [10.32, 1.33, -0.48], "O5": [7.22, 0.21, 5.9], "O6": [9.45, 9.42, 10.54], "O7": [0.99, 1.91, 1.96], "O8": [8.33, 2.88, 4.83], "O10": [10.13, 1.07, 4.23], "O11": [2.58, 9.91, 7.6], "O13": [7.98, 4.89, 10.79], "O15": [4.51, 9.62, 9.36], "O19": [2.97, 0.15, 3.63], "O20": [3.8, 3.13, 7.51], "O21": [2.32, 6.07, 8.04], "O23": [10.19, 6.28, 5.89], "O24": [3.66, 8.5, 3.88], "O25": [3.27, 5.78, 1.22], "O26": [7.33, 1.27, 3.41], "O27": [0.24, 3.44, 5.86], "O28": [8.04, 3.51, 1.94], "O29": [2.23, 2.62, 11.37], "O30": [8.26, 4.92, 6.59], "O31": [6.49, 2.76, 6.8], "O32": [1.1, 6.14, -0.05], "O33": [5.72, 4.45, 8.38], "O34": [7.01, 7.68, 9.75], "O35": [1.03, 5.81, 4.06], "O36": [1.61, 0.89, 5.89], "O37": [6.33, 9.35, 7.49], "O39": [5.89, 10.11, 2.32], "O40": [4.99, 2.53, 10.23], "O41": [9.27, 2.08, 7.12], "O42": [9.19, 0.8, 1.86], "O43": [7.47, 2.44, 9.51], "O44": [7.1, 10.49, -0.15], "O45": [4.61, 6.56, 9.19], "O46": [5.28, 0.74, 8.51], "O48": [0.69, 8.37, 6.99], "O50": [1.59, 3.99, 2.33], "O51": [5.88, 4.96, 0.58], "O52": [4.11, 0.6, 0.58], "O55": [1.61, -0.33, 0.2], "O56": [0.38, 0.63, 7.91], "O58": [5.44, 7.56, 1.11], "O59": [10.36, 5.57, 1.37], "O60": [1.15, 9.36, 4.71], "O61": [9.43, 6.17, 8.68], "O62": [3.86, 5.66, 3.97], "O63": [3.39, 9.22, 1.48], "O64": [4.61, 5.65, 6.43], "O65": [3.2, 4.43, 9.71], "O66": [4.23, 0.03, 6.14], "O67": [10.07, 3.79, 3.28], "O68": [1.5, 7.73, 2.37], "O69": [9.98, 3.5, 9.41], "O71": [6.81, 6.63, 7.27], "Ti74": [9.11, 1.83, 8.91], "Ti75": [3.27, 1.17, 5.01], "Ti76": [2.93, 6.57, -0.64], "Ti77": [0.55, 7.41, 5.18], "Ti78": [9.36, 4.52, 5.08], "Ti79": [4.54, 10.13, 7.36], "Ti81": [1.02, 10.32, 6.68], "Ti85": [7.95, 7.76, 3.77], "Ti86": [5.74, 7.67, 8.29], "Ti87": [4.1, 4.19, 0.65], "Ti88": [9.0, 2.16, 3.16], "Ti90": [1.47, 6.09, 1.82], "Ti91": [8.11, 9.9, 6.56], "Ti92": [6.42, 4.73, 6.57], "Ti93": [3.22, 9.97, -0.17], "Ti94": [8.78, 6.78, 7.14], "Ti95": [10.84, 11.15, 0.43], "Ti96": [1.05, 4.04, 4.25], "Ti97": [7.0, 3.38, 0.34], "Ti98": [9.83, 5.08, 10.06], "Ti101": [5.32, 2.61, 8.26], "Ti103": [6.77, 6.67, 0.34], "Ti104": [10.59, 1.58, 6.03], "Ti105": [2.13, 9.44, 3.02], "Ti106": [8.12, 9.4, 9.44], "C108": [1.7, 2.88, 1.61]}}]}